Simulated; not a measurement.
{"formula": "La2AuGa", "space_group": "P4/mmm", "property": "plasma frequency and Fermi velocity", "method": {"name": "r²SCAN", "program": "The DFT code and BoltzTraP2 26.3.1", "known_error": "In our tests on 28 metals, its plasma frequencies missed the measured ones by 13% in the median and were mostly too high, most of all in the magnets Fe and FeSn, at 1.7 and 2.6 times the measured."}, "notes": ["BoltzTraP2 interpolated the bands from 192 irreducible k-points. The sums over the Fermi surface are at 300 K, without spin–orbit coupling. The plasma frequency is Drude's, unscreened. All electrons are taken to have one mean free path λ, which isn't calculated. Correlations that make electrons heavier are left out."], "structure": {"cell": {"a": 3.725, "c": 7.744}, "sites": [["La", "2g", 0, 0, 0.2501], ["Au", "1c", 0.5, 0.5, 0], ["Ga", "1d", 0.5, 0.5, 0.5]], "relaxed_in": "r²SCAN", "starting_structure": "a calculated one from the Alexandria database"}, "values": {"plasma_frequency_eV": 4.23, "rms_fermi_velocity_1e5_m_per_s": 4.99, "resistivity_times_mean_free_path_1e-16_ohm_m2": 15.0, "lowest_plasma_frequency_eV": 4.14, "highest_plasma_frequency_eV": 4.27, "resistivity_times_mean_free_path_along_best_axis_1e-16_ohm_m2": 14.7, "resistivity_times_mean_free_path_along_worst_axis_1e-16_ohm_m2": 15.6}, "ground_state": {"method": "r²SCAN", "program": "dft", "energy_above_hull_meV_per_atom": 66, "magnetic_order": "none"}, "notes_on_the_results": {"notes": ["The plasma frequency is 4.27 eV in the ab plane and 4.14 along c, with a root mean square of 4.23. On their own k-mesh, these sums have 0.74 states per eV and atom at the Fermi level.", "The resistivity times λ is 14.7 × 10⁻¹⁶ Ω m² in the ab plane and 15.6 along c, with a harmonic mean of 15.0."]}, "run_times": {"this_property": ["r²SCAN single point with band energies, 3 runs (4 atoms, 432 k-points): from 14 s (bands at 75 k-points) to 23 s (bands at 192 k-points) on 4 vCPUs, summing to 53 s.", "BoltzTraP2, band interpolation and Boltzmann transport, 2 runs (4 atoms): 6 s (4 bands, 75 irreducible k-points) and 7 s (5 bands, 192 irreducible k-points) on 4 vCPUs (AMD EPYC).", "Together these used 4.4 vCPU-minutes."]}}